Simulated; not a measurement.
{"formula": "SrY2Se3", "space_group": "Immm", "property": "plasma frequency and Fermi velocity", "method": {"name": "r²SCAN+rVV10", "program": "The DFT code and BoltzTraP2 26.3.1", "known_error": "In our tests on 28 metals, its plasma frequencies missed the measured ones by 13% in the median and were mostly too high, most of all in the magnets Fe and FeSn, at 1.7 and 2.6 times the measured."}, "notes": ["BoltzTraP2 interpolated the bands from 578 irreducible k-points. The sums over the Fermi surface are at 300 K, without spin–orbit coupling. The plasma frequency is Drude's, unscreened. All electrons are taken to have one mean free path λ, which isn't calculated. Correlations that make electrons heavier are left out."], "caution": "The crystal's structure or ground state is in some doubt; see the notes after the results.", "structure": {"cell": {"a": 4.141, "b": 5.897, "c": 12.478}, "sites": [["Sr", "2a", 0, 0, 0], ["Y", "4i", 0, 0, 0.3386], ["Se", "2d", 0.5, 0, 0.5], ["Se", "4j", 0.5, 0, 0.1768]], "relaxed_in": "r²SCAN+rVV10", "starting_structure": "a calculated one from the Alexandria database"}, "values": {"plasma_frequency_eV": 4.75, "rms_fermi_velocity_1e5_m_per_s": 7.75, "resistivity_times_mean_free_path_1e-16_ohm_m2": 17.2, "lowest_plasma_frequency_eV": 4.22, "highest_plasma_frequency_eV": 5.06, "resistivity_times_mean_free_path_along_best_axis_1e-16_ohm_m2": 14.9, "resistivity_times_mean_free_path_along_worst_axis_1e-16_ohm_m2": 21.4}, "ground_state": {"method": "r²SCAN+rVV10", "program": "dft", "energy_above_hull_meV_per_atom": 42, "magnetic_order": "none"}, "notes_on_the_results": {"notes": ["The plasma frequency is 5.06 eV along a, 4.91 along b and 4.22 along c, with a root mean square of 4.75. On their own k-mesh, these sums have 0.36 states per eV and atom at the Fermi level.", "The resistivity times λ is 14.9 × 10⁻¹⁶ Ω m² along a, 16.6 along b and 21.4 along c, with a harmonic mean of 17.2.", "The remaining notes are on the crystal's structure and ground state.", "Another structure of this formula, one from OQMD in space group P-3m1, lies 34 meV per atom below the crystal."]}, "run_times": {"this_property": ["r²SCAN+rVV10 single point with band energies (6 atoms, 320 k-points, bands at 93 k-points): 18 s on 4 vCPUs (Intel Xeon).", "r²SCAN+rVV10 single point with band energies, 4 runs (6 atoms, 320 k-points): from 7 s (bands at 249 k-points) to 13 s (bands at 320 k-points) on 16 vCPUs (AMD EPYC), summing to 42 s.", "BoltzTraP2, band interpolation and Boltzmann transport, 3 runs (6 atoms, 3 bands): from 6 s (249 irreducible k-points) to 7 s (578 irreducible k-points) on 4 vCPUs (AMD EPYC), summing to 20 s.", "Together these used 14 vCPU-minutes."]}}